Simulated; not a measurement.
{"formula": "CsBiVCl6", "space_group": "P312", "property": "effective masses", "method": {"name": "r²SCAN+U+rVV10 without spin–orbit coupling or phonons, as the bare bands' conductivity masses, averaged over each edge's carriers at 300 K", "program": "The DFT code and BoltzTraP2 26.3.1"}, "notes": ["A carrier's mass is the harmonic mean over directions.", "The distance to the next band is the least at one k-point, among the states within 0.1 eV of the edge.", "A density-of-states mass is that of one band with both spins which would hold as many carriers.", "The moments are held in their order, which a real crystal may have lost at 300 K. Another order, even of nearly the same energy, can halve or double a heavy mass.", "These masses can depend strongly on the U, and with the same U two codes differed by a quarter in one of our tests. Real carriers in such a crystal may hop as small polarons, which are left out.", "The remaining notes are on the crystal's structure and ground state.", "In our tests on five chlorides and bromides, the gap in r²SCAN with a U was up to 1.5 eV too narrow.", "With spin–orbit coupling a gap in r²SCAN+U+rVV10 is usually too narrow, so it needn't be nearer the real one than the gap without.", "r²SCAN+U+rVV10 can choose the wrong magnetic order, or give one to a crystal that really has none."], "caution": "Some of these results are doubtful; see the notes after them.", "structure": {"cell": {"a": 6.754, "c": 7.691}, "sites": [["Cs", "1a", 0, 0, 0], ["Bi", "1d", "1/3", "2/3", 0.5], ["V", "1f", "2/3", "1/3", 0.5], ["Cl", "6l", 0.3788, 0.0239, 0.3069]], "relaxed_in": "r²SCAN+U+rVV10 (U = 1 eV on V)", "starting_structure": "a calculated one from the Alexandria database"}, "values": {"electron_mass_mₑ": 5.2, "electron_masses_by_direction_mₑ": {"in the ab plane": 4.9, "along c": 5.9}, "electron_density_of_states_mass_mₑ": 2.6, "effective_density_of_conduction_states_at_300_K_per_cm3": 1.1e+20, "conduction_bottom_at": "A", "distance_to_the_next_conduction_band_of_its_spin_eV": 0.28, "distance_to_the_conduction_bottom_of_the_other_spin_eV": 0.04, "hole_mass_mₑ": 29, "hole_masses_by_direction_mₑ": {"in the ab plane": 31, "along c": 26}, "hole_density_of_states_mass_mₑ": 9.5, "effective_density_of_valence_states_at_300_K_per_cm3": 7.4e+20, "valence_top_at": "A", "distance_to_the_next_valence_band_of_its_spin_eV": 0.05, "distance_to_the_valence_top_of_the_other_spin_eV": 1.92}, "ground_state": {"method": "r²SCAN+U+rVV10", "program": "dft", "energy_above_hull_meV_per_atom": 50, "magnetic_order": "ferromagnetic", "kind_of_order_is_decided_in_this_method": false}, "notes_on_the_results": {"notes": ["Spin–orbit coupling, which is left out, takes much of r²SCAN+U+rVV10's gap, so the real masses may be far from these, and even several times lighter.", "The remaining notes are on the crystal's structure and ground state.", "The magnetic order is undecided, since the lowest states are too close to rank with confidence.", "The gap depends on the order: in r²SCAN+U+rVV10 and on the same k-points, another state, with opposed spins and no net moment, has a gap that is 0.09 eV wider."], "on_the_method": {"known_error": "We have no test on magnets or on bands as narrow as its electrons' and holes', whose masses depend strongly on the functional and the U, and whose real carriers often hop as small polarons."}}, "run_times": {"this_property": ["r²SCAN+U+rVV10 single point with band energies, 4 runs (9 atoms, 192 k-points, spin-polarised): from 10 s (bands at 33 k-points) to 90 s (bands at 320 k-points) on 16 vCPUs, summing to 3.4 min.", "BoltzTraP2, band interpolation and Boltzmann transport (9 atoms, 8 bands, 108 irreducible k-points): 3 s on 4 vCPUs (AMD EPYC).", "Together these used 55 vCPU-minutes."]}}